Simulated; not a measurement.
{"formula": "In2GaF5", "space_group": "C2/c", "property": "point defect", "of": {"defect": "interstitial H"}, "method": {"name": "HSE06 supercell at one k-point, with the atoms held where r²SCAN+rVV10 left them after a search in PBEsol, and corrected for its size", "program": "VASP 6.6.1, with our DFT code for the band gap and the permittivities, and pydefect 0.10.1 for the correction", "known_error": "Hydrogen's levels were 0.09 eV from measured ones on average in eight semiconductors."}, "notes": ["Charges from +1 to −1 were calculated, in a supercell of 80 atoms whose images lie 10.8 Å apart. There, at one mean-value k-point, away from Γ, VASP relaxed twelve defect structures with PBEsol, and then, with r²SCAN+rVV10, the best at each charge that the defect held. A relaxation stops, often at its first step in the second functional, once it is predicted to gain under 4 meV more in the first or 8 meV in the second, and that gain is counted. One that runs out of steps may have up to 50 meV left. The size correction (after Kumagai and Oba) uses a static permittivity of 12 to 40 by axis.", "The remaining notes are on the crystal's structure and ground state.", "The gap of a halide in r²SCAN+rVV10 is typically 25 to 35% too narrow, by our tests."], "caution": "Some of these results are doubtful; see the notes after them.", "structure": {"cell": {"a": 17.785, "b": 4.967, "c": 7.229, "beta": 123.61}, "sites": [["In", "8f", 0.1591, 0.5361, 0.5122], ["Ga", "4a", 0, 0, 0], ["F", "4e", 0, 0.8447, 0.25], ["F", "8f", 0.062, 0.3107, 0.1622], ["F", "8f", 0.111, 0.1574, 0.6039]], "relaxed_in": "r²SCAN+rVV10", "starting_structure": "a calculated one from the Alexandria database"}, "values": {"host_band_gap_eV": 2.91, "stable_charges": [1, -1], "transition_levels": [{"charges": "+1/-1", "above_valence_band_eV": 1.58, "below_conduction_band_eV": 1.33}]}, "ground_state": {"method": "r²SCAN+rVV10", "program": "our DFT code", "energy_above_hull_meV_per_atom": 35, "magnetic_order": "none"}, "notes_on_the_results": {"notes": ["VASP then ran HSE06 on four of the defect's structures and on the perfect cell, with the atoms held. Those are the states that were stable in r²SCAN or might become so, and the hybrid hasn't tested any other charge. The valence-band top is the perfect cell's highest level, moved by r²SCAN's step from its k-point to the true top, and the gap of 2.9 eV is HSE06's by our DFT code.", "As the Fermi level rises through the gap, the defect's charge goes from +1 to −1. (+1/−1) lies 1.58 eV above the valence-band top and 1.33 eV below the conduction-band bottom. It takes more than one electron at once (negative U), and there the charge 0 lies 0.79 eV higher.", "Counting from the valence-band top, the study from r²SCAN+rVV10's energies, in the same gap, has (+1/−1) at 1.39 eV.", "At a charge of +1, it has 2 F at 1.14 Å. At a charge of −1, it has 1 Ga at 1.55 Å, and one F atom has moved 2.4 Å away from it.", "Only its likeliest places were calculated, so a lower one may have been missed. At a charge of −1 it has pushed one F so far that it may have taken that atom's site, and left that atom as the interstitial. The two may then cost less apart. Only the nearest neighbours are listed, so longer bonds may be left out.", "HSE06 often makes so wide a gap too narrow, by a few tenths of an eV or, in the widest, by over 2 eV, so levels may lie further from one edge or both than is given, and one just inside the true gap may be missed.", "The remaining notes are on the crystal's structure and ground state.", "The crystal's relaxation moved far from the starting structure."]}, "run_times": {"this_property": ["Our DFT code, r²SCAN single point (16 atoms, 50 k-points): 10 s on 4 vCPUs (AMD EPYC).", "Our DFT code, r²SCAN single point (16 atoms, 160 k-points): 9 s on 16 vCPUs (AMD EPYC).", "Our DFT code, r²SCAN single point with band energies (16 atoms, 50 k-points, bands at 102 k-points): 12 s on 16 vCPUs (AMD EPYC).", "Our DFT code, r²SCAN single point with band energies, 2 runs (16 atoms, 50 k-points): 13 s (bands at 17 k-points) and 16 s (bands at 31 k-points) on 4 vCPUs (AMD EPYC).", "Our DFT code, HSE06 single point with band energies (16 atoms, 50 k-points, bands at 4 k-points): 2.8 min on 16 vCPUs (AMD EPYC).", "Our DFT code, r²SCAN single point with band energies (16 atoms, 72 k-points, bands at 4 k-points): 13 s on 4 vCPUs (AMD EPYC).", "Our DFT code, r²SCAN DFPT Γ-point phonons, permittivity and Born charges with their ground state (16 atoms, 72 k-points, further k-points of its own for the field's response): 65 s on 16 vCPUs (AMD EPYC).", "pydefect, finite-size charge corrections, 23 runs: 2 to 5 s each on 4 vCPUs (AMD EPYC), summing to 71 s.", "Its runs, timed or not, include those on the perfect crystal, and the semilocal search for the defect's structures."]}}